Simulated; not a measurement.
{"formula": "RhPd2Pt6", "space_group": "C2/m", "property": "electric field gradients and quadrupole couplings", "method": {"name": "r²SCAN", "program": "our DFT code", "known_error": "These runs use's own PAW data, which differ from the ground state's."}, "notes": ["The gradients are for atoms at rest. Vzz is the tensor's principal value of largest size. A coupling is the size of eQVzz/h, for the isotope's tabulated quadrupole moment Q (Stone, IAEA, INDC(NDS)-0833, 2021). A site's number counts its element's sites in the structure's order.", "Spin–orbit coupling is left out, which can move the gradients at and beside Pt. In our tests it moved some heavy elements' by next to nothing, and Bi's in Bi₂Se₃ by over half."], "caution": "Some of these results are doubtful; see the notes after them.", "structure": {"cell": {"a": 7.199, "b": 4.734, "c": 8.194, "beta": 101.23}, "sites": [["Rh", "2a", 0, 0, 0], ["Pd", "4i", 0.334, 0, 0.556], ["Pt", "4i", 0.0034, 0, 0.6682], ["Pt", "4i", 0.3281, 0, 0.221], ["Pt", "4i", 0.3355, 0, 0.8898]], "relaxed_in": "r²SCAN", "starting_structure": "a calculated one from the Alexandria database"}, "values": {"sites": {"Rh": {"Vzz_1e21_V_per_m2": 5.56, "asymmetry": 0.03}, "Pd": {"Vzz_1e21_V_per_m2": -0.55, "asymmetry": 0.45, "isotope": "105Pd", "quadrupole_coupling_size_MHz": 8.81, "highest_NQR_line_MHz": 2.55}, "Pt1": {"Vzz_1e21_V_per_m2": -1.64, "asymmetry": 0.43, "Vzz_axis": "along b"}, "Pt2": {"Vzz_1e21_V_per_m2": 3.24, "asymmetry": 0.33, "Vzz_axis": "along its bonds to Pd and Rh"}, "Pt3": {"Vzz_1e21_V_per_m2": -1.08, "asymmetry": 0.51, "Vzz_axis": "along c (along its bonds to Pd and Pt)"}}}, "ground_state": {"method": "r²SCAN", "program": "our DFT code", "energy_above_hull_meV_per_atom": 51, "magnetic_order": "none"}, "notes_on_the_results": {"notes": ["At Pt3, a coarser mesh of k-points changes the gradient by 11%.", "By Löwdin's projections in our DFT code, Pt1's d orbitals hold 8.94 electrons, and dxy + dx²−y² − (dxz + dyz)/2 − dz² is −0.08, with z along the axis of Vzz; Pt2's d orbitals hold 8.90 electrons, and dxy + dx²−y² − (dxz + dyz)/2 − dz² is +0.11, with z along the axis of Vzz; Pt3's d orbitals hold 8.89 electrons, and dxy + dx²−y² − (dxz + dyz)/2 − dz² is −0.05, with z along the axis of Vzz. These counts move charge from anions to cations, so they compare only between sites with like neighbours, and to about 0.03 electron. A positive imbalance makes Vzz more positive, but uneven p orbitals, which aren't counted, often outweigh it.", "The gradient at Pd, Pt1, Pt2 and Pt3 is what is left of large parts that cancel. In our repeats of gradients over 0.3 × 10²¹ V/m² that passed our other checks, our DFT code's and VASP's sizes differed by over a quarter at 3 of 36 sites of Pd.", "At Rh and Pd, a coarser mesh of k-points may change the gradient by up to a quarter, or by 0.04 × 10²¹ V/m² where it is small.", "We haven't compared a gradient at Pt1, Pt2 and Pt3 with measurement, so the known error doesn't cover it."]}, "run_times": {"this_property": ["Our DFT code, r²SCAN single point with electric field gradients (9 atoms, 2,880 k-points): 90 s on 16 vCPUs (Intel Xeon).", "Our DFT code, r²SCAN single point with electric field gradients on a coarser k-mesh as a check (9 atoms, 1,536 k-points): 47 s on 16 vCPUs (Intel Xeon).", "Our DFT code, r²SCAN single point (9 atoms, 675 k-points): 30 s on 16 vCPUs (Intel Xeon).", "Together these used 45 vCPU-minutes."]}}